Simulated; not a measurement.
{"property": "binding energies and charge levels of a defect pair", "host": "germanium", "formula": "Ge", "space_group": "Fd-3m", "defect": "Ga on a site of Ge next to Si on a site of Ge", "symbol": "Ga_Ge–Si_Ge", "method": "The defects' values and the gaps are calculated by DFT, and not measured. The main ones are the hybrid HSE06's, with r²SCAN's beside them where those were obtained. The program is the DFT code, a plane-wave PAW code, at 420 eV, with one mean-value k-point in each supercell. In every functional the cell is held at r²SCAN's lattice, and the host's sites and the distances between them are r²SCAN's. At each charge r²SCAN relaxed many starts in the small cell (sites, bonds made or broken, spins and random moves), and the best of those in the main cell. HSE06 then relaxed the best few at the charges that might be stable, with further starts where a carrier might settle on one atom. In the main cell the lowest states' energies add r²SCAN's change from that k-point to a 2×2×2 mesh. Charged cells have Kumagai and Oba's correction (Phys. Rev. B 89, 195205), by our own code, with the static permittivity. Band edges are the perfect crystal's in the same functional, a hybrid's from a coarse mesh plus r²SCAN's change to a fine one, and they aren't shifted to the measured gap. As a check of the size, r²SCAN's lowest structures were relaxed again in the large cell. There is no spin–orbit coupling, dispersion term or vibrational energy. Each run's spin is collinear and fixed. Open shells with no net spin were tried only on dangling bonds in a covalent crystal, or where some moments had turned over by themselves. Holes on separate anions were mostly tried only with parallel spins, so their net spin is undecided.", "known_error": "Against 60 measured levels of pairs, most of them in Si and none a deep one in an oxide, this method's HSE06 missed by 0.09 eV on average and by at most 0.42, so close levels or spins may be in the wrong order, and 14 of the 60 came out metastable or at or beyond a band's edge. Against 18 measured binding energies HSE06 missed by 0.21 eV on average and by at most 0.74, nearly always binding too strongly. Other functionals' values weren't checked against measurements. Levels in wide-gap oxides and nitrides are probably less sure, since they move with the share of exact exchange. The large cell moved about 95% of r²SCAN's levels and bindings by 0.09 eV or less, though it tends to move a layered host's further. Searching 61 defects again, with three times the random moves, found a lower state in HSE06 for 5 of them, by 0.2 to 0.5 eV, and at 7 of 183 stable charges.", "definitions": "The two parts are nearest neighbours of their kinds of site, and an interstitial lies beside its partner or on an atom beside it. A binding energy is the separate parts' energy less the pair's, so it's positive where they attract. At a fixed charge the parts share it in the cheapest way that their counted states allow, which may leave a hole (h⁺) or an electron (e⁻) to the crystal. At a given Fermi level each has its own stable charge, and electrons come and go at that level. A neutral defect is the lowest of its neutral state and its charged ones with their carriers given to the crystal, at the band's edge or self-trapped. Each charge has the lowest sites, shape and spin that were found for it, so a level may join states on unlike sites. Levels are thermodynamic. Stable charges, structures and unlabelled values are HSE06's. A level at or just beyond an edge is of a localised state, and may lie inside the real gap, above all where HSE06's is too narrow. Another functional's values are for the same charges, from its own valence band, and may lie outside its own gap. They're left out where no such state was obtained in it, or its lowest isn't counted. A state isn't counted if a carrier has over 30% of its weight spread on the far half of the atoms, so shallow, hydrogen-like levels are missing, and such a donor or acceptor shows as charged across the gap. Nor is one in which the host breaks down at an extreme charge, by joining its anions with more holes than the parts bring or by further atoms leaving their sites, though most that have a milder charge's shape do count, as do most pairs with v_O at +2. Such states weren't searched in full. A state's energy is its cell's less the perfect cell's, with its electrons exchanged at the valence band's top and no reservoir for its atoms. Its nearest atoms are in Å from its middle. An atom's moment is the spin in its share of the cell, which can be a neighbour's dangling bond's. A small v is a vacancy.", "notes_with_values_in_HSE06_unless_they_name_another_method": [], "band_gap_eV": {"HSE06": 0.75, "r2SCAN": 0.35}, "binding_energies": {"at_fixed_charge": [{"reaction": "Ga_Ge(-1) + Si_Ge(0) → Ga_Ge–Si_Ge(-1)", "binding_eV": {"HSE06": -0.02, "r2SCAN": -0.03, "r2SCAN_in_the_large_cell": -0.03}}], "by_fermi_level_in_HSE06": [{"fermi_level": "the valence band's top", "reaction": "Ga_Ge(-1) + Si_Ge(0) → Ga_Ge–Si_Ge(-1)", "binding_eV": {"HSE06": -0.02}}, {"fermi_level": "mid-gap", "reaction": "Ga_Ge(-1) + Si_Ge(0) → Ga_Ge–Si_Ge(-1)", "binding_eV": {"HSE06": -0.02}}, {"fermi_level": "the conduction band's bottom", "reaction": "Ga_Ge(-1) + Si_Ge(0) → Ga_Ge–Si_Ge(-1)", "binding_eV": {"HSE06": -0.02}}], "between_neutral_defects_in_HSE06": {"binding_eV": {"HSE06": -0.02}, "with_their_carriers_in_the_crystal": ["Ga_Ge–Si_Ge(-1)", "Ga_Ge(-1)"]}, "further_apart_in_r2SCAN": {"charge": -1, "about": "Some pairings beyond nearest neighbours, on the nearest pair's kinds of site, each relaxed once at its spin, with no search. A negative energy means that it's bound more strongly.", "pairings": [{"sites_apart_Å": 4.01, "energy_above_the_nearest_pair_eV": {"r2SCAN": -0.03}}, {"sites_apart_Å": 4.71, "energy_above_the_nearest_pair_eV": {"r2SCAN": -0.02}}, {"sites_apart_Å": 5.68, "energy_above_the_nearest_pair_eV": {"r2SCAN": -0.03}}]}}, "stable_charges_in_HSE06": [-1], "charge_transition_levels": [], "parts_alone": {"Ga_Ge": {"stable_charges_in_HSE06": [-1], "charge_transition_levels": []}, "Si_Ge": {"stable_charges_in_HSE06": [0], "charge_transition_levels": []}}, "states": [{"method": "HSE06, with r²SCAN's change to the finer mesh in its energy", "charge": -1, "stable_for_fermi_levels_eV": [0.0, 0.75], "net_spin_μB": 0, "structure": "One Ga lies on a 4-fold site of Ge, with 1 Si at 2.40 Å and 3 Ge at 2.44 Å. One Si lies on a 4-fold site of Ge, with 1 Ga at 2.40 Å and 3 Ge at 2.41 Å. Those two atoms are 2.40 Å apart.", "energy_eV": {"HSE06": 4172.312}, "of_which_Kumagai_Oba_correction_eV": 0.09, "nearest_atoms": ["Ga 0.70 -0.69 0.69", "Si -0.70 0.69 -0.69", "Ge -2.09 -0.68 -2.09", "Ge -2.09 2.09 0.68", "Ge 0.68 2.09 -2.09", "Ge 2.12 -2.13 -0.67", "Ge 2.12 0.67 2.13", "Ge -0.67 -2.12 2.12"]}], "search": {"charges_tried": [-3, -2, -1, 0, 1], "r2SCAN_relaxations_in_the_small_cell": 121, "r2SCAN_relaxations_in_the_main_cell": 5, "HSE06_relaxations": 1}, "host_crystal": {"lattice": "relaxed in r²SCAN", "primitive_cell_Å": ["0.0000 2.8377 -2.8377", "-2.8373 -2.8377 0.0000", "0.0000 2.8377 2.8377"], "atoms_Å": ["Ge -2.1280 0.7094 -2.1283", "Ge -0.7093 2.1283 2.1283"], "static_permittivity_in_r2SCAN_xx_yy_zz": [17.6, 17.6, 17.6], "supercells": {"small": {"atoms": 64, "nearest_image_Å": 11.3}, "main": {"atoms": 216, "nearest_image_Å": 17.0, "matrix": [[3, 6, 3], [3, 0, 3], [3, 0, -3]], "k_point": [0.23, -0.23, -0.25]}, "large": {"atoms": 440, "nearest_image_Å": 23.7}}}, "run_times": ["search of many r²SCAN relaxations, four at a time, in the small cell, 8 runs (64 atoms): 505 to 1,152 s each on 16 vCPUs (AMD EPYC).", "r²SCAN relaxation, in the main cell: 79 s on 32 vCPUs (AMD EPYC).", "r²SCAN relaxation, in the main cell, 8 runs: 6 to 10 s each on one H100.", "HSE06 band edges, in the primitive cell (2 atoms): 10 s on 32 vCPUs (AMD EPYC).", "r²SCAN band edges, in the primitive cell, 2 runs (2 atoms): 6 to 20 s each on 32 vCPUs (AMD EPYC).", "HSE06 relaxation, in the main cell, 2 runs: 16 to 18 s each on one H100.", "r²SCAN single point, in the main cell on 2×2×2 k-points: 239 s on 32 vCPUs (AMD EPYC).", "r²SCAN single point, in the main cell on 2×2×2 k-points, 5 runs: 11 s each on one H100.", "r²SCAN single point, in the main cell: 5 s on one H100.", "r²SCAN relaxation, in the large cell, 2 runs: 14 to 17 s each on one H100."]}